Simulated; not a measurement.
{"formula": "RbCd2GaO4", "space_group": "I-42m", "property": "spin–orbit splittings at the band edges", "method": {"name": "r²SCAN with spin–orbit coupling", "program": "dft", "known_error": "In our tests on 11 semiconductors with no atom heavier than tellurium, r²SCAN's split-off energies were typically 5% under the measured ones (in Carrier and Wei, arXiv:cond-mat/0403409), while its gaps are usually too narrow, and its spin splittings have had only one test against measurement (Sakano et al., arXiv:1205.3005)."}, "notes": ["The bands, and so the gap, were made self-consistent with spin–orbit coupling, with no atom moved.", "Coordinates of k are in the reciprocal axes of the conventional cell.", "The remaining notes are on the crystal's structure and ground state.", "The gap of an oxide of Zn, Cd, In or tetravalent Sn in r²SCAN is often half the real one."], "structure": {"cell": {"a": 5.666, "c": 7.682}, "sites": [["Rb", "2a", 0, 0, 0], ["Cd", "4d", 0, 0.5, 0.25], ["Ga", "2b", 0, 0, 0.5], ["O", "8i", 0.188, 0.188, 0.3594]], "relaxed_in": "r²SCAN", "starting_structure": "a calculated one from the Alexandria database"}, "values": {"r²SCAN_gap_without_the_coupling_eV": 1.37, "r²SCAN_gap_with_the_coupling_eV": 1.37, "valence_top_at": "zone-boundary point k = (0.5, 0, 0.5)", "conduction_bottom_at": "Γ", "valence_spin_splitting_meV": 0, "valence_spin_splitting_coefficient_α_eV_Å": "under 0.05", "conduction_spin_splitting_meV": 0, "conduction_spin_splitting_coefficient_α_eV_Å": "under 0.05"}, "ground_state": {"method": "r²SCAN", "program": "dft", "energy_above_hull_meV_per_atom": 82, "magnetic_order": "none"}, "notes_on_the_results": {"notes": ["Without the coupling, neither edge is a threefold level that lies clear of the other bands, so no split-off energy is given.", "Spins at the valence edge: the band's two branches lie within 1 meV of each other. Near the zone-boundary point k = (0.5, 0, 0.5) they have no splitting that is linear in k, or one with a coefficient under 0.05 eV Å. The fit gives about 0.012, which is too small to be resolved here.", "Spins at the conduction edge: the band's two branches lie within 1 meV of each other. Near Γ they have no splitting that is linear in k, or one with a coefficient under 0.05 eV Å. The fit gives about 0.038, which is too small to be resolved here."]}, "run_times": {"this_property": ["r²SCAN+SOC single point with band energies (8 atoms, 75 k-points, with a search for the band edges over many further k-points): 27 s on 16 vCPUs (Intel Xeon)."]}}